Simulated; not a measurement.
{"formula": "LaIr3", "space_group": "R-3m", "property": "relaxed structure and ground state", "method": {"name": "PBEsol", "program": "dft", "in_general": "The crystal is relaxed with density functional theory in a plane-wave PAW code, using PBEsol, a GGA functional, with spin. DFT starts from a learned potential's guess (PET-MAD or PET-OMat) where that lies near the starting structure, and from the starting structure too where the guess goes far. A few collinear magnetic orders are tried wherever a moment survives, and the relaxation keeps the starting symmetry unless such an order lowers it. All this is at 0 K, for perfectly ordered crystals, without zero-point energy, spin–orbit coupling, a Hubbard U or long-range dispersion forces."}, "values": {"volume_Å3_per_atom": 18.13, "density_g_per_cm3": 16.38, "formation_energy_eV_per_atom": -0.482, "band_gap_eV": 0.0, "magnetic_order": "none"}, "structure": {"cell": {"a": 5.345, "c": 26.376}, "sites": [["La", "3a", 0, 0, 0], ["La", "6c", 0, 0, 0.14], ["Ir", "3b", 0, 0, 0.5], ["Ir", "6c", 0, 0, 0.3318], ["Ir", "18h", 0.1646, 0.8354, 0.4136]], "relaxed_in": "PBEsol", "starting_structure": "a calculated one from the Materials Project", "before_relaxation": {"space_group": "R-3m", "cell": {"a": 5.393, "c": 26.583}, "sites": [["La", "3a", 0, 0, 0], ["La", "6c", 0, 0, 0.1396], ["Ir", "3b", 0, 0, 0.5], ["Ir", "6c", 0, 0, 0.3313], ["Ir", "18h", 0.1641, 0.8359, 0.4134]]}}, "notes_on_the_results": {"notes": ["Relaxed LaIr₃: space group R-3m, 12 atoms in the primitive cell, 18.13 Å³ per atom, 16.38 g/cm³", "Neighbours: La1 has 18 Ir (6 at 3.09 and 12 at 3.41 Å) and 2 La at 3.69 Å. La2 has 12 Ir (6 at 3.10, 3 at 3.17 and 3 at 3.37 Å) and 4 La (3 at 3.39 and 1 at 3.69 Å). Ir1 has 6 Ir at 2.74 Å and 6 La at 3.17 Å [icosahedron]. Ir2 has 9 Ir (3 at 2.60, 3 at 2.64 and 3 at 3.09 Å) and 3 La at 3.09 Å. Ir3 has 7 Ir at 2.60 to 2.74 Å and 5 La (2 at 3.10, 1 at 3.37 and 2 at 3.41 Å) [icosahedron].", "Formation energy: −0.482 eV per atom, from double hcp La (space group P6_3/mmc) and fcc Ir (space group Fm-3m).", "Magnetism: no moments. No lower state came from starting with parallel or opposed spins.", "Band gap (PBEsol): none, so it is a metal. The density of states at the Fermi level, averaged over about 0.1 eV, is 0.92 per eV per atom."]}, "run_times": {"this_calculation": ["PBEsol single point, 18 runs (12 atoms): from 6 s (49 k-points, spin-polarised) to 22 s (196 k-points, spin-polarised, light settings) on 4 vCPUs (AMD EPYC), summing to 3.7 min.", "PBEsol single point, 3 runs (12 atoms, 196 k-points, spin-polarised, light settings): 13 to 30 s each on 16 vCPUs, summing to 59 s.", "PBEsol relaxation (12 atoms, 196 k-points, 6 steps): 17 s on 4 vCPUs (AMD EPYC).", "PBEsol single point with band energies (12 atoms, 242 k-points, bands at 98 k-points): 20 s on 4 vCPUs (AMD EPYC).", "Together these used 33 vCPU-minutes."]}}